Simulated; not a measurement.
{"formula": "Ta2NiIr", "space_group": "I4/mmm", "property": "electric field gradients and quadrupole couplings", "method": {"name": "r²SCAN", "program": "our DFT code", "known_error": "These runs use's own PAW data, which differ from the ground state's."}, "notes": ["The gradients are for atoms at rest. Vzz is the tensor's principal value of largest size. A coupling is the size of eQVzz/h, for the isotope's tabulated quadrupole moment Q (Stone, IAEA, INDC(NDS)-0833, 2021).", "Spin–orbit coupling is left out, which can move the gradients at and beside Ta and Ir. In our tests it moved some heavy elements' by next to nothing, and Bi's in Bi₂Se₃ by over half."], "caution": "Some of these results are doubtful; see the notes after them.", "values": {"sites": {"Ta": {"Vzz_1e21_V_per_m2": 0.93, "asymmetry": 0.0, "isotope": "181Ta", "quadrupole_coupling_size_MHz": 71.1, "highest_NQR_line_MHz": 15.2}, "Ni": {"Vzz_1e21_V_per_m2": -2.38, "asymmetry": 0.0, "isotope": "61Ni", "quadrupole_coupling_size_MHz": 9.32, "highest_NQR_line_MHz": 4.66}, "Ir": {"Vzz_1e21_V_per_m2": -14.6, "asymmetry": 0.0, "Vzz_axis": "along c", "isotope": "191Ir", "quadrupole_coupling_size_MHz": 288, "highest_NQR_line_MHz": 144}}}, "structure": {"cell": {"a": 3.943, "c": 7.708}, "sites": [["Ta", "4d", 0, 0.5, 0.25], ["Ni", "2a", 0, 0, 0], ["Ir", "2b", 0, 0, 0.5]], "relaxed_in": "r²SCAN", "starting_structure": "a calculated one from the Alexandria database"}, "ground_state": {"method": "r²SCAN", "program": "our DFT code", "energy_above_hull_meV_per_atom": 104, "magnetic_order": "none"}, "notes_on_the_results": {"notes": ["By Löwdin's projections in our DFT code, Ir's d orbitals hold 7.90 electrons, and dxy + dx²−y² − (dxz + dyz)/2 − dz² is +0.06, with z along the axis of Vzz. These counts move charge from anions to cations, so they compare only between sites with like neighbours, and to about 0.03 electron. A positive imbalance makes Vzz more positive, but uneven p orbitals, which aren't counted, often outweigh it.", "The gradient at Ir is less sure than the known error says.", "The gradient at Ni is less sure than the known error says. In our repeats of gradients over 0.3 × 10²¹ V/m² that passed our other checks, our DFT code's and VASP's sizes differed by over a quarter at 17 of 48 sites of Ni, against 4% of the sites of most other elements.", "At Ta and Ni, a coarser mesh of k-points may change the gradient by up to a quarter, or by 0.04 × 10²¹ V/m² where it is small."]}, "run_times": {"this_property": ["Our DFT code, r²SCAN single point with electric field gradients (4 atoms, 16,000 k-points): 98 s on 4 vCPUs (Intel Xeon).", "Our DFT code, r²SCAN single point with electric field gradients on a coarser k-mesh as a check (4 atoms, 6,615 k-points): 58 s on 4 vCPUs (Intel Xeon).", "Our DFT code, r²SCAN single point (4 atoms, 3,456 k-points): 18 s on 4 vCPUs (Intel Xeon).", "Together these used 12 vCPU-minutes."]}}